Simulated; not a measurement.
{"formula": "W7MoSe16", "space_group": "P-6m2", "property": "band gap", "method": {"name": "HSE06, without phonons or spin–orbit coupling, but for the values that name the coupling", "program": "dft", "known_error": "In our tests on 150 semiconductors to which it gave 1 to 4 eV, HSE06 missed the measured gap by 0.3 eV on average, and was up to about 1 eV too narrow in ionic ones."}, "notes": ["Whether the gap is direct is left open, since the calculated cell is nearly 4 copies of a smaller one, whose bands it folds together.", "The change that spin–orbit coupling makes to the gap is from HSE06 made self-consistent with it.", "In our tests on 16 gaps under 4 eV, HSE06 with the coupling was 0.2 eV narrower than measured on average, and it can be 1 eV narrower in an ionic crystal."], "structure": {"cell": {"a": 6.602, "c": 13.143}, "sites": [["W", "1a", 0, 0, 0], ["W", "3j", 0.5, 0.5, 0], ["W", "3k", 0.8327, 0.1673, 0.5], ["Mo", "1d", "1/3", "2/3", 0.5], ["Se", "2g", 0, 0, 0.3737], ["Se", "2h", "1/3", "2/3", 0.1267], ["Se", "6n", 0.5001, 0.4999, 0.3734], ["Se", "6n", 0.8333, 0.1667, 0.1267]], "relaxed_in": "r²SCAN+rVV10", "starting_structure": "an ordered model of a disordered alloy, made by putting other elements into a structure from the Materials Project or the Crystallography Open Database and relaxing it with the learned potential PET-OMat"}, "values": {"band_gap_eV": 1.48, "gap_type": null, "least_direct_gap_eV": null, "band_gap_with_spin_orbit_eV": 1.39}, "ground_state": {"method": "r²SCAN+rVV10", "program": "dft", "energy_above_hull_meV_per_atom": 0, "band_gap_eV": 1.09, "band_gap_with_spin_orbit_eV": 1.02, "magnetic_order": "none"}, "run_times": {"this_property": ["HSE06 single point with band energies (24 atoms, 32 k-points, bands at 4 k-points): 67 s on 32 vCPUs (AMD EPYC).", "HSE06 single point with band energies (24 atoms, 18 k-points, bands at 1 k-point): 57 s on 16 vCPUs (AMD EPYC).", "HSE06+SOC single point with band energies (24 atoms, 18 k-points, bands at 1 k-point): 17 min on 8 vCPUs (AMD EPYC).", "Together these used 3.1 vCPU-hours."]}}